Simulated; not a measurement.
{"formula": "SrCe3Ti4O12", "space_group": "Pm", "property": "electric field gradients and quadrupole couplings", "method": {"name": "r²SCAN+U (U = 1 eV on Ce and 1.4 eV on Ti)", "program": "dft", "known_error": "In our tests on 74 crystals, none a known magnet or with a U, 83 quadrupole couplings lay typically 10% from the measured ones, but small ones can be far off, and in four salts with nearly degenerate d orbitals Fe's Mössbauer splittings were mostly 1.6 to 3 times too large."}, "notes": ["The gradients are for atoms at rest. Vzz is the tensor's principal value of largest size. A coupling is the size of eQVzz/h, for the isotope's tabulated quadrupole moment Q (Stone, IAEA, INDC(NDS)-0833, 2021). A site's number counts its element's sites in the structure's order.", "Spin–orbit coupling is left out, which can move the gradients at and beside Ce. In our tests it moved some heavy elements' by next to nothing, and Bi's in Bi₂Se₃ by over half.", "The gradients are those of the magnetic state, whose order, uneven filling of the orbitals or slight distortion can give a site a gradient or an asymmetry that the structure's symmetry forbids. Where it makes a site's atoms differ, the largest is given. An NQR line leaves out the hyperfine field of that order, which would split it.", "The remaining notes are on the crystal's structure and ground state.", "In our tests on oxides, the gap in r²SCAN with a U missed measured ones by 0.5 eV on average, and was about as often too wide as too narrow.", "r²SCAN+U can choose the wrong magnetic order, or give one to a crystal that really has none."], "caution": "Some of these results are doubtful; see the notes after them.", "structure": {"cell": {"a": 5.59, "b": 7.844, "c": 5.607, "beta": 90.26}, "sites": [["Sr", "1a", -0.0005, 0, -0.001], ["Ce", "1a", 0.4828, 0, 0.5008], ["Ce", "1b", 0.5018, 0.5, 0.4184], ["Ce", "1b", 0.9879, 0.5, 0.9161], ["Ti", "2c", 0.4931, 0.2471, 0.9619], ["Ti", "2c", 0.9941, 0.2488, 0.4617], ["O", "1a", 0.5547, 0, 0.9513], ["O", "1a", 0.9112, 0, 0.4583], ["O", "1b", 0.0699, 0.5, 0.4712], ["O", "1b", 0.414, 0.5, 0.9808], ["O", "2c", 0.2151, 0.2179, 0.7538], ["O", "2c", 0.2925, 0.2152, 0.2597], ["O", "2c", 0.7036, 0.2926, 0.6738], ["O", "2c", 0.7769, 0.2949, 0.1663]], "relaxed_in": "r²SCAN+U (U = 1 eV on Ce and 1.4 eV on Ti)", "starting_structure": "a guess, made by putting other elements into another crystal's structure, and relaxing or resizing it with learned potentials"}, "values": {"sites": {"Sr": {"Vzz_1e21_V_per_m2": -4.98, "asymmetry": 0.77, "isotope": "87Sr", "quadrupole_coupling_size_MHz": 36.7, "highest_NQR_line_MHz": 5.81}, "Ce1": {"Vzz_1e21_V_per_m2": null}, "Ce2": {"Vzz_1e21_V_per_m2": null}, "Ce3": {"Vzz_1e21_V_per_m2": null}, "Ti1": {"Vzz_1e21_V_per_m2": 2.05, "asymmetry": 0.93, "Vzz_axis": "along a", "isotope": "49Ti", "quadrupole_coupling_size_MHz": 12.2, "highest_NQR_line_MHz": 2.38}, "Ti2": {"Vzz_1e21_V_per_m2": 5.93, "asymmetry": 0.5, "Vzz_axis": "at 35° to its shortest bond (to O)", "isotope": "49Ti", "quadrupole_coupling_size_MHz": 35.4, "highest_NQR_line_MHz": 7.39}, "O1": {"Vzz_1e21_V_per_m2": -1.79, "asymmetry": 0.28, "isotope": "17O", "quadrupole_coupling_size_MHz": 1.11, "highest_NQR_line_MHz": 0.328}, "O2": {"Vzz_1e21_V_per_m2": -0.88, "asymmetry": 0.08, "isotope": "17O", "quadrupole_coupling_size_MHz": 0.547, "highest_NQR_line_MHz": 0.164}, "O3": {"Vzz_1e21_V_per_m2": -1.05, "asymmetry": 0.3, "isotope": "17O", "quadrupole_coupling_size_MHz": 0.652, "highest_NQR_line_MHz": 0.192}, "O4": {"Vzz_1e21_V_per_m2": 1.12, "asymmetry": 0.67, "isotope": "17O", "quadrupole_coupling_size_MHz": 0.696, "highest_NQR_line_MHz": 0.194}, "O5": {"Vzz_1e21_V_per_m2": -1.6, "asymmetry": 0.08, "isotope": "17O", "quadrupole_coupling_size_MHz": 0.99, "highest_NQR_line_MHz": 0.296}, "O6": {"Vzz_1e21_V_per_m2": 1.38, "asymmetry": 0.8, "isotope": "17O", "quadrupole_coupling_size_MHz": 0.855, "highest_NQR_line_MHz": 0.234}, "O7": {"Vzz_1e21_V_per_m2": -1.88, "asymmetry": 0.41, "isotope": "17O", "quadrupole_coupling_size_MHz": 1.16, "highest_NQR_line_MHz": 0.338}, "O8": {"Vzz_1e21_V_per_m2": 1.03, "asymmetry": 0.74, "isotope": "17O", "quadrupole_coupling_size_MHz": 0.636, "highest_NQR_line_MHz": 0.176}}}, "ground_state": {"method": "r²SCAN+U", "program": "dft", "energy_above_hull_meV_per_atom": 7, "magnetic_order": "ferromagnetic", "kind_of_order_is_decided_in_this_method": false}, "notes_on_the_results": {"notes": ["In 10²¹ V/m², Vzz comes out as +8.15 (asymmetry 0.89) at Ce1, +8.82 (asymmetry 0.89) at Ce2 and −9.35 (asymmetry 0.51) at Ce3. That isn't given as a value, since the f shell may be partly filled, and this calculation can't be relied on for which of its orbitals are filled.", "Where the asymmetry is near 1, Vzz's sign and axis say little.", "The remaining notes are on the crystal's structure and ground state.", "The magnetic order is undecided, since the lowest states are too close to rank with confidence.", "The electrons with a U may settle in several states, and this is the lowest that a search found in this cell."]}, "run_times": {"this_property": ["r²SCAN+U single point with electric field gradients, 2 runs (20 atoms, spin-polarised): 7.8 min (350 k-points) and 13 min (768 k-points) on 16 vCPUs (Intel Xeon)."]}}